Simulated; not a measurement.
{"formula": "MgTi3", "space_group": "P-6m2", "property": "magnetocrystalline anisotropy and orbital moments", "method": {"name": "r²SCAN with spin–orbit coupling, in the projected form, by second variation, summed by tetrahedra, without the spins' canting", "program": "dft", "known_error": "On 20 ferromagnetic metals in our tests, given their measured structures and orders, it had the measured easy direction for 16 and the anisotropy constant within a factor of two for 10, but another order can reverse its sign. r²SCAN has no unique form for spins that can tilt. On 60 random magnets with small cells, in the DFT code but with smearing, older PAW data and coarser k-meshes, the spin–orbit part in its multicollinear form, which we trust less, differed from the projected form's by a median of 21%, and had the other sign for 6."}, "notes": ["The anisotropy is for 0 K, and includes the dipolar energy. We haven't tested the orbital moments against measurements."], "caution": "The crystal's structure or ground state is in some doubt; see the notes after the results.", "structure": {"cell": {"a": 2.964, "c": 9.699}, "sites": [["Mg", "1a", 0, 0, 0], ["Ti", "1b", 0, 0, 0.5], ["Ti", "2h", "1/3", "2/3", 0.2673]], "relaxed_in": "r²SCAN", "starting_structure": "a calculated one from the Open Quantum Materials Database"}, "values": {"anisotropy_constant_MJ_per_m3": 0.013, "anisotropy_energy_meV_per_magnetic_atom": 0.003, "easy_axis": "a", "hard_axis": "[120]", "direction_is_clear_of_the_k_point_error": true, "orbital_moments_μB": {"spins along a": {"Ti1": 0.0, "Ti2": -0.008}, "spins along c": {"Ti1": -0.002, "Ti2": -0.008}}}, "ground_state": {"method": "r²SCAN", "program": "dft", "energy_above_hull_meV_per_atom": 103, "magnetic_order": "antiferromagnetic", "kind_of_order_is_decided_in_this_method": false}, "notes_on_the_results": {"notes": ["In the calculated order, spins are opposed in 2/3 of the Ti2–Ti2 pairs at 2.96 Å. An element's sites are numbered as they come in the structure. The real crystal's pattern can be another.", "Spin–orbit coupling is added to the collinear state by second variation. In r²SCAN the spin moments within atomic spheres are Ti1 ±0.09, Ti2 ±0.48 μB.", "The easiest direction is a. Spins along c cost 0.0030 meV per magnetic atom more, and along [120], the hardest, 0.0059. The barrier between the first two is K = 0.0131 MJ/m³, to within about 0.0005 from the k-points and how they are summed. The order has less symmetry than the crystal, and this is for the domain whose spins are reversed by the shortest step along [110] and kept by that along a.", "In meV per magnetic atom, the energy along c less that along a is made of +0.0015 from spin–orbit coupling in second variation with smearing, +0.0002 from removing the smearing and +0.0013 from the dipolar fields between the atoms (without a sample's shape). Half the change in each element's spin–orbit energy is Mg +0.0000, Ti +0.0015. That splits what two elements cause together equally between them, and would add up to the first part if second order were exact.", "Orbital moments are means over a site's atoms, projected on orthogonalised (Löwdin) atomic orbitals, in second variation, and positive where parallel to the atom's spin.", "The dipolar part is summed over the spin density of the run without spin–orbit coupling. It leaves out each atom's field on itself, taking an atom to be all the points that lie nearest to it. With touching spheres as the atoms, it would be +0.0014 meV per magnetic atom, in place of +0.0013.", "In its projected form, r²SCAN sees the spin density only along the direction that is being tested, so a tilt of the spins away from that direction has no exchange field. Symmetry lets the spins cant when they lie along some of these directions. The projected form leaves out the energy of that canting, which can exceed the whole anisotropy, and reverse its sign.", "The finest k-mesh has 3,200 points. The directions' energies are summed on it by tetrahedra, which have no smearing but converge more slowly with the k-mesh. The density, the spin and orbital moments and the elements' shares have a Gaussian smearing of 0.1 eV. The PAW data and the cutoff, of 396 eV, are the defaults of the DFT code.", "The remaining notes are on the crystal's structure and ground state.", "Learned potentials relaxed some other structures of this formula and put them higher, and DFT didn't calculate them, so one may still be lower.", "The magnetic order is undecided, since the lowest states are too close to rank with confidence. DFT often gives a metal weak moments that the real one lacks, so this one's may not be real.", "In its magnetic order, a distortion strains the crystal by up to 1.7% and shifts atoms by up to 0.06 Å, which is averaged out in the structure that is given."]}, "run_times": {"this_property": ["r²SCAN single point (8 atoms, 400 k-points, spin-polarised): 26 s on 4 vCPUs (Intel Xeon).", "NumPy and SciPy, dipolar sum over the spin density: 3 s on 4 vCPUs (Intel Xeon).", "r²SCAN single point with force-theorem magnetic anisotropy, continued from the converged state (8 atoms, 400 k-points, 3,200-point k-mesh for the non-self-consistent bands, spin-polarised): 5.4 min on 4 vCPUs (Intel Xeon).", "Together these used 24 vCPU-minutes."]}}